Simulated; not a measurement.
{"formula": "C12H14Br2CdN2", "space_group": "P2_1/c", "property": "electric field gradients and quadrupole couplings", "method": {"name": "r²SCAN+rVV10", "program": "dft", "known_error": "In our tests on 74 crystals, 83 quadrupole couplings of various elements lay typically 10% from the measured ones, and within 25% four times in five, though small ones can be far off."}, "notes": ["The gradients are for atoms at rest. Vzz is the tensor's principal value of largest size. A coupling is the size of eQVzz/h, for the isotope's tabulated quadrupole moment Q (Stone, IAEA, INDC(NDS)-0833, 2021). A site's number counts its element's sites in the structure's order.", "Our tests had no ²H, and no ¹⁴N in a molecule. Where water or a CH₃, NH₃ or NH₄ group turns, a measured coupling is an average, and can be far smaller.", "The remaining notes are on the crystal's structure and ground state.", "The gap in r²SCAN+rVV10 is typically 20 to 30% too narrow, by our tests."], "caution": "Some of these results are doubtful; see the notes after them.", "structure": {"cell": {"a": 3.902, "b": 14.776, "c": 11.539, "beta": 87.96}, "sites": [["N", "4e", -0.0011, 0.1573, 0.9529], ["H", "4e", -0.0536, 0.0897, 0.3732], ["H", "4e", 0.033, 0.0768, 0.6214], ["H", "4e", 0.2317, 0.6301, 0.7005], ["H", "4e", 0.2754, 0.7065, 0.2576], ["H", "4e", 0.2279, 0.1958, 0.103], ["H", "4e", 0.3668, 0.1513, 0.6551], ["H", "4e", 0.4223, 0.0734, 0.5397], ["Cd", "2a", 0, 0, 0], ["C", "4e", -0.0389, 0.1606, 0.3969], ["C", "4e", 0.1369, 0.6837, 0.6463], ["C", "4e", 0.1609, 0.726, 0.1772], ["C", "4e", 0.1163, 0.2207, 0.0242], ["C", "4e", 0.1038, 0.1869, 0.5007], ["C", "4e", 0.239, 0.1189, 0.5836], ["Br", "4e", 0.5129, 0.5322, 0.3321]], "relaxed_in": "r²SCAN+rVV10", "starting_structure": "a measured one from the Crystallography Open Database"}, "values": {"sites": {"N": {"Vzz_1e21_V_per_m2": -7.05, "asymmetry": 0.25, "isotope": "14N", "quadrupole_coupling_size_MHz": 3.48, "highest_NQR_line_MHz": 2.83}, "H1": {"Vzz_1e21_V_per_m2": 2.83, "asymmetry": 0.04, "isotope": "2H", "quadrupole_coupling_size_MHz": 0.195, "highest_NQR_line_MHz": 0.149}, "H2": {"Vzz_1e21_V_per_m2": 2.76, "asymmetry": 0.02, "isotope": "2H", "quadrupole_coupling_size_MHz": 0.19, "highest_NQR_line_MHz": 0.144}, "H3": {"Vzz_1e21_V_per_m2": 2.76, "asymmetry": 0.09, "isotope": "2H", "quadrupole_coupling_size_MHz": 0.191, "highest_NQR_line_MHz": 0.147}, "H4": {"Vzz_1e21_V_per_m2": 2.85, "asymmetry": 0.05, "isotope": "2H", "quadrupole_coupling_size_MHz": 0.197, "highest_NQR_line_MHz": 0.15}, "H5": {"Vzz_1e21_V_per_m2": 2.74, "asymmetry": 0.08, "isotope": "2H", "quadrupole_coupling_size_MHz": 0.189, "highest_NQR_line_MHz": 0.146}, "H6": {"Vzz_1e21_V_per_m2": 2.83, "asymmetry": 0.04, "isotope": "2H", "quadrupole_coupling_size_MHz": 0.196, "highest_NQR_line_MHz": 0.148}, "H7": {"Vzz_1e21_V_per_m2": 2.81, "asymmetry": 0.02, "isotope": "2H", "quadrupole_coupling_size_MHz": 0.194, "highest_NQR_line_MHz": 0.147}, "Cd": {"Vzz_1e21_V_per_m2": -6.51, "asymmetry": 0.32}, "C1": {"Vzz_1e21_V_per_m2": 3.68, "asymmetry": 0.1}, "C2": {"Vzz_1e21_V_per_m2": 3.02, "asymmetry": 0.83}, "C3": {"Vzz_1e21_V_per_m2": 3.11, "asymmetry": 0.04}, "C4": {"Vzz_1e21_V_per_m2": 2.78, "asymmetry": 0.8}, "C5": {"Vzz_1e21_V_per_m2": 2.95, "asymmetry": 0.27}, "C6": {"Vzz_1e21_V_per_m2": 0.7, "asymmetry": 0.25}, "Br": {"Vzz_1e21_V_per_m2": -14.0, "asymmetry": 0.08, "Vzz_axis": "at 23° to the line to its nearest atom, an H", "isotope": "79Br", "quadrupole_coupling_size_MHz": 105, "highest_NQR_line_MHz": 52.5}}}, "ground_state": {"method": "r²SCAN+rVV10", "program": "dft", "energy_above_hull_meV_per_atom": 147, "magnetic_order": "none"}, "notes_on_the_results": {"notes": ["Among the atoms of Br, Vzz lies along 2 different directions.", "By Löwdin's projections, Br's p orbital along the axis of Vzz holds 1.94 electrons, and the two across it 1.87 each on average. These counts move charge from anions to cations, so they compare only between sites with like neighbours, and to about 0.03 electron. In our tests an imbalance of under 0.2 electron followed the gradient poorly.", "Where the asymmetry is near 1, Vzz's sign and axis say little.", "The remaining notes are on the crystal's structure and ground state.", "Its volume ends 6% smaller than in the measured structure from which it began. The calculation leaves out thermal and zero-point expansion."]}, "run_times": {"this_property": ["r²SCAN+rVV10 single point with electric field gradients (62 atoms, 64 k-points): 25 s on 16 vCPUs (AMD EPYC).", "r²SCAN+rVV10 single point (62 atoms, 64 k-points): 35 s on 16 vCPUs (AMD EPYC).", "Together these used 16 vCPU-minutes."]}}